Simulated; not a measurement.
{"formula": "ZnZr2F11", "space_group": "C2/c", "property": "effective masses", "method": {"name": "r²SCAN without spin–orbit coupling or phonons, as the bare bands' conductivity masses, averaged over each edge's carriers at 300 K", "program": "The DFT code and BoltzTraP2 26.3.1"}, "notes": ["A carrier's mass is the harmonic mean over directions.", "The distance to the next band is the least at one k-point, among the states within 0.1 eV of the edge.", "A density-of-states mass is that of one band with both spins which would hold as many carriers.", "The moments are held in their order, which a real crystal may have lost at 300 K. Another order, even of nearly the same energy, can halve or double a heavy mass.", "Values are capped at 50 mₑ. A heavier mass is only rough, and the interpolation's noise can make it far too light.", "Coordinates of k are in the reciprocal axes of the conventional cell.", "The remaining notes are on the crystal's structure and ground state.", "Where the moments lie on non-metals, the gap in r²SCAN can be far narrower than a hybrid functional's.", "r²SCAN can choose the wrong magnetic order, or give one to a crystal that really has none."], "caution": "Some of these results are doubtful; see the notes after them.", "values": {"electron_mass_mₑ": "over 50", "electron_masses_by_direction_mₑ": {"at 2° from a": 30, "along b": "over 50", "at 2° from the normal to the ab plane": "over 50"}, "electron_density_of_states_mass_mₑ": 22, "effective_density_of_conduction_states_at_300_K_per_cm3": 2.5e+21, "conduction_bottom_at": "zone-boundary point k = (0.5, 0.5, 0)", "distance_to_the_next_conduction_band_of_its_spin_eV": 0.0, "distance_to_the_conduction_bottom_of_the_other_spin_eV": "over 5", "hole_mass_mₑ": 13, "hole_masses_by_direction_mₑ": {"at 6° from a": 6.7, "along b": 18, "at 6° from the normal to the ab plane": 43}, "hole_density_of_states_mass_mₑ": 19, "effective_density_of_valence_states_at_300_K_per_cm3": 2.1e+21, "valence_top_at": "zone-boundary point k = (0.5, 0.5, 0)", "distance_to_the_next_valence_band_of_its_spin_eV": 0.0, "distance_to_the_valence_top_of_the_other_spin_eV": 0.01}, "structure": {"cell": {"a": 12.996, "b": 8.097, "c": 9.438, "beta": 130.07}, "sites": [["Zn", "4e", 0, 0.1254, 0.25], ["Zr", "8f", 0.2421, 0.3551, 0.2123], ["F", "4c", 0.25, 0.25, 0], ["F", "8f", 0.0812, 0.0596, 0.7024], ["F", "8f", 0.0801, 0.2868, 0.1834], ["F", "8f", 0.1041, 0.4208, 0.9441], ["F", "8f", 0.1694, 0.1215, 0.5165], ["F", "8f", 0.2063, 0.3907, 0.7223]], "relaxed_in": "r²SCAN", "starting_structure": "a calculated one from the Alexandria database"}, "ground_state": {"method": "r²SCAN", "program": "dft", "energy_above_hull_meV_per_atom": 80, "magnetic_order": "ferromagnetic", "kind_of_order_is_decided_in_this_method": false}, "notes_on_the_results": {"notes": ["Electrons, whose edge lies at the zone-boundary point k = (0.5, 0.5, 0): 30.5 mₑ at 2° from a, 110 along b and 750 at 2° from the normal to the ab plane, with a harmonic mean of 69. Their density-of-states mass, that of one band with both spins which would hold as many carriers as all their valleys do, is 21.6 mₑ. At the edge's own wavevector, the next band of its spin lies 0.04 eV higher. Among the states within 0.1 eV of the edge, that vertical distance falls to zero. The other spin's edge lies about 5.22 eV higher.", "The gap of these bands, 0.89 eV, is well under HSE06's, 2.24, so their edges may be other states than the real ones, or have other shapes.", "The remaining notes are on the crystal's structure and ground state.", "The magnetic order is undecided, since the lowest states are too close to rank with confidence."], "on_the_method": {"known_error": "We have no test on magnets or on bands as narrow as its electrons' and holes', whose masses depend strongly on the functional, and whose real carriers often hop as small polarons."}}, "run_times": {"this_property": ["r²SCAN single point with band energies, 8 runs (28 atoms, 100 k-points, spin-polarised): from 29 s (bands at 46 k-points) to 64 s (bands at 160 k-points) on 16 vCPUs (AMD EPYC), summing to 6.5 min.", "BoltzTraP2, band interpolation and Boltzmann transport (28 atoms, 10 bands, 561 irreducible k-points): 7 s on 4 vCPUs (AMD EPYC).", "Together these used 1.7 vCPU-hours."]}}